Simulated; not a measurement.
{"formula": "AlTe", "space_group": "P-6m2", "property": "orbital make-up of the electronic states", "method": {"name": "r²SCAN+rVV10, with Löwdin's projections of the states", "program": "our DFT code", "known_error": "In our tests on 61 crystals, our DFT code and VASP agreed within 0.05 eV on a centre and 1 point on a share nine times in ten, but another choice of orbitals often changes a share by 10 to 60% of itself, and typically moves a centre by 0.1 eV, or by 0.3 for an early metal's d and 0.7 for a metal's p."}, "notes": ["Our DFT code projects the states on free atoms' orbitals, made orthogonal by Löwdin's method, and our own script averages over energy, so counts and shares are approximate.", "A shell's centre is the mean energy of the middle 80% of its filled states, over all its element's atoms, and its marks are the means around their 10% and 90% points. Its count includes its share of the bonds, so a formally empty shell has one too.", "Energies are from the valence-band top, and states are counted down to −17 eV. A shell may have gaps between its marks, so its centre is a mean and needn't be a level. Weight in a distant band can pull a mark far out, and the centre too.", "The shares of the highest filled and the lowest empty state are means over any states that are degenerate with them. Those within 0.3 eV can differ, since a flatter band nearby can outweigh that state.", "The rest of the states lies in shells that aren't named, such as most elements' outer s, or in no orbital, as between the atoms.", "These states are calculated without spin–orbit coupling, which would split Te 5p.", "The remaining notes are on the crystal's structure and ground state.", "Without spin–orbit coupling, a narrow gap in r²SCAN+rVV10 of a compound of Sb, Te, Hg or Tl can be too wide as well as too narrow."], "values": {"filled_shells": {"Al 3p": {"electrons_per_atom": 1.9, "centre_eV": null, "lower_mark_eV": null, "upper_mark_eV": -1.5}, "Te 5s": {"electrons_per_atom": 1.7, "centre_eV": -11.56, "lower_mark_eV": -12.4, "upper_mark_eV": -7.2}, "Te 5p": {"electrons_per_atom": 4.3, "centre_eV": -3.07, "lower_mark_eV": -5.8, "upper_mark_eV": -1.5}}, "shares_within_0.3_eV_of_the_valence_band_top_percent": {"Te 5p": 66, "Al 3p": 23, "Te 5s": 1, "the rest": 9}, "shares_within_0.3_eV_of_the_conduction_band_bottom_percent": {"Al 3p": 50, "Te 5p": 27, "Te 5s": 6, "the rest": 17}, "shares_of_the_highest_filled_state_percent": {"Te 5p": 70, "Al 3p": 20, "Te 5s": 1, "the rest": 9}, "shares_of_the_lowest_empty_state_percent": {"Al 3p": 44, "Te 5p": 22, "Te 5s": 10, "the rest": 24}}, "structure": {"cell": {"a": 4.082, "c": 17.347}, "sites": [["Al", "2g", 0, 0, 0.0739], ["Al", "2h", "1/3", "2/3", 0.4261], ["Te", "2g", 0, 0, 0.3532], ["Te", "2i", "2/3", "1/3", 0.1469]], "relaxed_in": "r²SCAN+rVV10", "starting_structure": "a calculated one from the Alexandria database"}, "ground_state": {"method": "r²SCAN+rVV10", "program": "our DFT code", "energy_above_hull_meV_per_atom": 2, "magnetic_order": "none"}, "notes_on_the_results": {"notes": ["Part of Al 3p lies far down, among the s bands, which pull its lower mark down to −11.7 eV, and can pull its centre too, which comes out at −4.18 eV, so neither is given as a value."]}, "run_times": {"this_property": ["Our DFT code, r²SCAN+rVV10 single point with density of states (8 atoms, 147 k-points, 1,024-point k-mesh for the density of states): 9 s on 16 vCPUs (AMD EPYC)."]}}